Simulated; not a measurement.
{"material": "amorphous SiO₂/largely crystalline HfO₂ with an oxide layer of 75% Yb and 25% Be", "family": "dipole layers between amorphous silica and largely crystalline hafnia", "design": {"dopant": "Be", "codopant": "Yb", "share": 75}, "added_cations_1e14_per_cm2": {"Be": 1.81, "Yb": 5.44}, "method": "Learned potentials made this structure. NEP89 quenched the two films, and PET-MAD relaxed them, and then, with every mass set to 25 u, melted the middle of the stack at 5000 K, held it at 3200 K for 4.5 ps, cooled it to 1400 K in 9 ps and then to 100 K, and relaxed it. r²SCAN in VASP at 420 eV (PAW, Γ point, dipole correction) then relaxed it for up to 12 steps, towards 0.12 eV/Å. Atoms tagged 0 stayed where the potentials put them, and those tagged 2 moved as one body. A threshold shift is the vacuum step of a blank, which is the same stack with a layer of HfO₂, less this stack's. The learned potential is poor for open 4f shells, so it melted Lu in place of Yb, and only the DFT relaxation tells the two apart. There Yb is trivalent, with its 4f electrons held in the core, so their levels are left out of the gap. Our DFT code has no PAW file of Eu, Gd or Yb with 4f in the core, so VASP calculated these cells. The undoped ones are our DFT code's.", "check_against_measurements": "This method missed its check: for six elements, differences between mean shifts were 0.32 V off, where 0.25 was allowed and predicting no change gives 0.44. That supports a large change's direction, and not its size. The other quantities are unchecked. No measured shift was compared for Be. No measured shift was compared for Yb.", "limits": "There is no silicon channel, gate metal or fixed charge, and the layer was put at the interface by hand. The potentials have no explicit long-range electrostatics. PET-MAD's energies favour large dipoles more than r²SCAN's do, so it probably exaggerates differences between layers. The slab's free faces can set its gap. The melt's height is fixed by an assumed volume for each oxide, which the added thickness mostly repeats.", "note": "This is one small glass. Its step scatters from glass to glass by 0.6 to 1.2 V, depending on the layer, so only the mean of many is a prediction. A state's shares are of its weight inside VASP's PAW spheres, and another division would give other shares.", "zero_of_the_shifts": "The blank only adds HfO₂ to HfO₂, which should shift nothing, yet its vacuum step lies 0.26 ± 0.05 V from that of the stack with no layer, for an unknown cause. So the zero of these shifts is unsure by about that much, and those from the blank were mostly more negative than the measured ones.", "threshold_shift_of_all_cells_V": {"mean": -0.31, "standard_error": 0.082, "cells": 125, "mean_from_the_stack_with_no_layer": -0.051}, "r2SCAN": {"vacuum_step_hafnia_less_silica_eV": -1.922, "slab_gap_eV": 4.103, "highest_filled_state_shares": {"Si": 0.0, "O": 0.99, "Hf": 0.0, "Yb": 0.0, "Be": 0.01}, "lowest_empty_state_shares": {"Si": 0.0, "O": 0.14, "Hf": 0.85, "Yb": 0.01, "Be": 0.0}, "threshold_shift_V": 0.005, "largest_force_left_eV_per_angstrom": 0.112, "dopants": {"Be": {"effective_coordination_number": 3.11, "oxygen_bond_angstrom": 1.579, "share_of_its_oxygens_on_Si": 1.0, "share_of_its_oxygens_on_Hf": 0.29}, "Yb": {"effective_coordination_number": 5.46, "oxygen_bond_angstrom": 2.222, "share_of_its_oxygens_on_Si": 0.36, "share_of_its_oxygens_on_Hf": 0.8}}, "Si_O_Si_bridges": 37, "oxygens_on_one_Si": 22, "O_O_bonds": 0}, "structure_from_the_learned_potentials": {"cell_angstrom": [10.5, 10.5, 28.0], "elements": "Si Si O O Si O Si O O O O O Si O O O Si O O O O Si O O Si O O O O O Si O O O O O O Si O O Si O O O Si O O O O O O Si O Si O O O Si O Si Si O Si Si Si Si Si O Si O Si O O O O Hf O Hf O O Hf O O Hf Hf Hf O Hf Hf O Hf O O O O O O O O Hf Hf O O O Hf Hf O Hf O O O O O Hf O O Hf Hf O O O Hf O O O O O Hf O O O Hf Hf O O O O Hf Hf Hf O O O O O O Yb Be O O O Yb Yb Yb O Yb O O O Be Yb O O", "tags": "1110110010101001010011110011100110001110111001110010000001111010000001102221222211111211211112222121222122122211211222111121112111222122112121211111111111111111111", "positions_angstrom": [[3.025, 9.258, 15.866], [0.241, 4.269, 14.04], [6.192, 10.24, 13.915], [8.092, 8.083, 7.588], [0.295, 3.075, 8.79], [3.357, 0.307, 15.464], [3.524, 4.917, 7.613], [3.116, 3.634, 6.669], [9.441, 7.796, 9.883], [4.098, 6.416, 5.122], [1.833, 6.523, 10.444], [0.769, 2.7, 5.692], [7.45, 9.257, 13.647], [2.774, 8.664, 6.092], [2.64, 6.227, 7.254], [9.361, 4.517, 10.913], [5.498, 5.743, 5.754], [1.66, 4.047, 11.301], [1.29, 6.825, 5.166], [4.812, 10.078, 5.686], [9.749, 10.326, 9.776], [1.914, 4.97, 10.004], [0.835, 3.703, 15.465], [1.335, 8.887, 8.928], [6.309, 0.128, 5.88], [5.06, 5.32, 7.26], [1.015, 0.084, 12.698], [9.856, 7.408, 12.561], [3.303, 4.67, 9.192], [6.863, 2.955, 7.323], [2.055, 2.389, 6.649], [5.388, 2.132, 9.396], [3.724, 8.302, 9.998], [10.346, 6.828, 7.507], [1.585, 2.335, 8.207], [8.13, 5.674, 8.601], [8.879, 1.155, 11.897], [9.104, 1.149, 10.309], [3.699, 0.25, 12.775], [6.619, 6.899, 5.698], [8.695, 7.638, 11.48], [0.71, 4.622, 8.976], [2.54, 0.111, 10.473], [3.594, 10.123, 8.121], [2.75, 7.057, 5.861], [7.676, 6.442, 11.117], [6.768, 4.11, 10.334], [7.856, 1.578, 9.384], [6.418, 1.572, 5.121], [9.166, 7.465, 5.266], [10.319, 2.35, 10.173], [3.431, 10.082, 6.514], [10.021, 4.987, 5.755], [7.791, 7.989, 5.98], [2.642, 0.963, 6.151], [6.151, 4.342, 5.146], [6.517, 0.387, 7.465], [3.012, 7.402, 11.128], [7.756, 8.843, 12.072], [2.754, 9.478, 9.321], [5.691, 2.986, 10.787], [9.66, 3.036, 7.676], [8.034, 5.094, 10.24], [9.029, 7.041, 8.427], [10.364, 6.546, 5.896], [6.956, 3.012, 5.69], [6.589, 1.735, 8.35], [8.534, 3.008, 5.294], [9.867, 3.431, 6.101], [9.316, 4.911, 14.282], [2.426, 10.208, 12.021], [7.341, 9.453, 5.427], [5.852, 7.45, 22.873], [8.244, 9.199, 20.866], [3.044, 0.449, 22.821], [2.954, 2.052, 18.828], [5.523, 2.2, 21.062], [9.661, 0.446, 21.351], [5.852, 0.45, 22.874], [2.995, 9.201, 20.864], [8.103, 9.187, 18.763], [9.24, 2.258, 17.149], [7.028, 0.426, 18.109], [8.06, 2.191, 18.729], [7.778, 5.788, 18.56], [6.996, 9.199, 22.451], [1.392, 2.503, 17.604], [2.294, 2.14, 15.587], [4.41, 7.45, 21.347], [3.313, 2.764, 14.021], [10.003, 0.93, 13.509], [5.833, 2.09, 15.362], [4.3, 0.485, 19.071], [5.523, 5.699, 21.061], [2.994, 2.201, 20.864], [0.602, 0.446, 22.877], [2.994, 5.703, 20.864], [1.769, 0.32, 18.861], [8.292, 3.951, 22.825], [3.105, 5.844, 18.701], [1.748, 5.697, 22.452], [5.852, 3.951, 22.875], [0.273, 9.198, 21.064], [2.262, 8.534, 12.098], [6.997, 5.699, 22.452], [1.747, 2.198, 22.451], [4.287, 9.041, 16.95], [6.997, 2.199, 22.452], [0.602, 3.948, 22.879], [3.043, 3.95, 22.82], [4.21, 7.494, 19.289], [4.698, 5.104, 14.464], [8.244, 2.201, 20.867], [3.452, 4.59, 12.938], [9.349, 0.496, 19.253], [3.044, 7.45, 22.823], [9.66, 7.447, 21.352], [4.411, 3.951, 21.347], [3.894, 2.347, 17.025], [9.428, 3.893, 19.19], [1.288, 5.4, 17.837], [10.449, 3.957, 17.388], [0.272, 5.698, 21.065], [7.027, 7.896, 14.499], [3.101, 8.059, 14.813], [6.809, 5.773, 16.36], [0.272, 2.198, 21.066], [0.233, 7.375, 17.563], [3.793, 3.948, 19.235], [1.758, 7.595, 18.852], [0.604, 7.448, 22.876], [1.749, 9.196, 22.45], [9.66, 3.947, 21.352], [6.966, 7.585, 18.442], [8.293, 7.45, 22.826], [8.293, 0.448, 22.824], [6.87, 3.836, 18.291], [3.019, 9.16, 18.761], [4.412, 0.451, 21.348], [5.14, 1.372, 13.533], [5.522, 9.2, 21.061], [8.804, 9.991, 14.217], [8.244, 5.702, 20.866], [0.654, 1.015, 15.318], [6.168, 2.013, 12.007], [0.081, 7.288, 15.535], [5.464, 4.044, 16.412], [10.477, 9.092, 9.498], [1.725, 9.172, 16.856], [4.162, 5.738, 17.036], [3.761, 6.451, 12.168], [0.14, 0.437, 17.422], [8.531, 6.533, 15.215], [5.093, 6.947, 15.458], [0.052, 2.999, 13.023], [1.122, 7.394, 13.71], [1.476, 5.289, 13.605], [4.425, 3.698, 11.507], [9.494, 9.083, 17.344], [0.029, 3.58, 11.422], [5.279, 0.618, 16.853], [9.276, 5.741, 17.196], [9.406, 7.36, 19.218]]}, "structure_after_r2SCAN": {"cell_angstrom": [10.5, 10.5, 28.0], "elements": "Si Si O O Si O Si O O O O O Si O O O Si O O O O Si O O Si O O O O O Si O O O O O O Si O O Si O O O Si O O O O O O Si O Si O O O Si O Si Si O Si Si Si Si Si O Si O Si O O O O Hf O Hf O O Hf O O Hf Hf Hf O Hf Hf O Hf O O O O O O O O Hf Hf O O O Hf Hf O Hf O O O O O Hf O O Hf Hf O O O Hf O O O O O Hf O O O Hf Hf O O O O Hf Hf Hf O O O O O O Yb Be O O O Yb Yb Yb O Yb O O O Be Yb O O", "tags": "1110110010101001010011110011100110001110111001110010000001111010000001102221222211111211211112222121222122122211211222111121112111222122112121211111111111111111111", "positions_angstrom": [[2.863, 9.341, 15.687], [0.144, 4.312, 13.919], [5.943, 10.299, 13.848], [8.092, 8.083, 7.588], [0.295, 3.075, 8.779], [3.177, 0.399, 15.317], [3.524, 4.917, 7.613], [3.116, 3.634, 6.669], [9.388, 7.82, 9.888], [4.098, 6.416, 5.122], [1.756, 6.554, 10.389], [0.769, 2.7, 5.692], [7.233, 9.357, 13.553], [2.774, 8.664, 6.092], [2.64, 6.227, 7.254], [9.338, 4.558, 10.915], [5.498, 5.743, 5.754], [1.671, 4.074, 11.274], [1.29, 6.825, 5.166], [4.812, 10.078, 5.686], [9.727, 10.336, 9.782], [1.89, 4.997, 9.97], [0.743, 3.79, 15.351], [1.265, 8.901, 8.833], [6.309, 0.128, 5.88], [5.06, 5.32, 7.26], [0.838, -0.004, 12.678], [9.622, 7.457, 12.609], [3.3, 4.696, 9.198], [6.863, 2.955, 7.323], [2.055, 2.389, 6.649], [5.363, 2.142, 9.361], [3.657, 8.341, 9.944], [10.346, 6.828, 7.507], [1.585, 2.335, 8.207], [8.13, 5.674, 8.601], [8.807, 1.211, 11.853], [9.088, 1.17, 10.286], [3.512, 0.359, 12.67], [6.619, 6.899, 5.698], [8.541, 7.7, 11.44], [0.692, 4.625, 8.955], [2.364, 0.13, 10.399], [3.594, 10.123, 8.121], [2.75, 7.057, 5.861], [7.582, 6.458, 11.08], [6.753, 4.101, 10.336], [7.854, 1.602, 9.361], [6.418, 1.572, 5.121], [9.166, 7.465, 5.266], [10.307, 2.366, 10.164], [3.431, 10.082, 6.514], [10.021, 4.987, 5.755], [7.791, 7.989, 5.98], [2.642, 0.963, 6.151], [6.151, 4.342, 5.146], [6.517, 0.387, 7.465], [2.949, 7.43, 11.056], [7.579, 8.916, 11.983], [2.673, 9.497, 9.264], [5.685, 2.965, 10.759], [9.66, 3.036, 7.676], [8.003, 5.106, 10.227], [9.029, 7.041, 8.427], [10.364, 6.546, 5.896], [6.956, 3.012, 5.69], [6.589, 1.735, 8.35], [8.534, 3.008, 5.294], [9.867, 3.431, 6.101], [9.199, 4.902, 14.18], [2.257, 10.234, 11.949], [7.341, 9.453, 5.427], [5.589, 7.533, 22.643], [7.981, 9.282, 20.636], [2.781, 0.532, 22.59], [2.759, 2.132, 18.63], [5.26, 2.282, 20.832], [9.398, 0.529, 21.121], [5.588, 0.533, 22.643], [2.731, 9.283, 20.633], [7.895, 9.275, 18.537], [9.059, 2.341, 16.941], [6.837, 0.516, 17.9], [7.861, 2.282, 18.504], [7.529, 5.883, 18.264], [6.732, 9.282, 22.22], [1.187, 2.595, 17.472], [2.135, 2.227, 15.466], [4.147, 7.532, 21.116], [3.18, 2.853, 13.935], [9.866, 0.955, 13.467], [5.663, 2.178, 15.199], [4.093, 0.552, 18.856], [5.26, 5.782, 20.831], [2.731, 2.283, 20.634], [0.339, 0.529, 22.646], [2.731, 5.786, 20.634], [1.585, 0.399, 18.667], [8.029, 4.033, 22.595], [2.878, 5.92, 18.497], [1.484, 5.779, 22.221], [5.588, 4.033, 22.645], [0.009, 9.281, 20.833], [2.175, 8.553, 12.011], [6.734, 5.782, 22.221], [1.484, 2.28, 22.221], [4.142, 9.1, 16.741], [6.733, 2.281, 22.221], [0.339, 4.03, 22.649], [2.779, 4.032, 22.589], [3.978, 7.577, 19.074], [4.58, 5.194, 14.357], [7.98, 2.283, 20.637], [3.354, 4.63, 12.842], [9.126, 0.586, 19.044], [2.78, 7.533, 22.592], [9.396, 7.53, 21.121], [4.148, 4.033, 21.117], [3.718, 2.44, 16.85], [9.21, 3.957, 18.977], [1.069, 5.477, 17.668], [10.248, 4.04, 17.204], [0.008, 5.78, 20.834], [6.842, 7.978, 14.386], [2.928, 8.131, 14.644], [6.658, 5.852, 16.213], [0.008, 2.28, 20.836], [0.015, 7.436, 17.403], [3.566, 4.032, 19.034], [1.54, 7.683, 18.656], [0.34, 7.53, 22.646], [1.485, 9.279, 22.22], [9.396, 4.03, 21.122], [6.753, 7.702, 18.171], [8.03, 7.532, 22.596], [8.03, 0.531, 22.594], [6.663, 3.901, 18.068], [2.816, 9.232, 18.549], [4.148, 0.534, 21.118], [4.969, 1.475, 13.388], [5.259, 9.283, 20.83], [8.57, 10.104, 14.144], [7.98, 5.784, 20.636], [0.497, 1.099, 15.21], [6.16, 1.931, 11.923], [-0.087, 7.351, 15.383], [5.262, 4.118, 16.215], [10.435, 9.114, 9.462], [1.568, 9.258, 16.676], [3.976, 5.823, 16.87], [3.715, 6.461, 12.059], [-0.039, 0.518, 17.26], [8.405, 6.593, 14.969], [4.941, 7.052, 15.354], [0.009, 3.004, 12.945], [0.994, 7.456, 13.598], [1.35, 5.36, 13.483], [4.432, 3.635, 11.56], [9.323, 9.169, 17.169], [-0.019, 3.582, 11.375], [5.095, 0.689, 16.662], [9.088, 5.818, 16.989], [9.156, 7.443, 19.007]]}, "run_times": ["melt and quench of 2 cells with the learned potential PET-MAD, 64 runs (163 atoms): 3,358 to 9,322 s each on 4 vCPUs (AMD EPYC).", "r²SCAN relaxation in VASP, 128 runs (163 atoms): 1,114 to 22,033 s each on 16 vCPUs (AMD EPYC, Intel Xeon).", "HSE06 single point in VASP, 4 runs (163 atoms): 1,211 to 2,397 s each on 16 vCPUs (AMD EPYC, Intel Xeon)."]}